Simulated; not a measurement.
{"material": "amorphous Hf₈₂Zr₁₀La₈ oxynitride with 42% N", "nominal_atomic_percent": {"Hf": 31.3, "La": 3.05, "N": 25.97, "O": 35.86, "Zr": 3.82}, "how_its_cells_were_made": "The learned potential PET-MAD-S 1.6 cooled 6 melts of about 99 atoms (starting temperature 4500 K) at 98 to 99 K/ps, with its pressure corrected to DFT's, to 45% of their starting temperature, and then to 300 K in a few ps. VASP, in r²SCAN+rVV10 without spin, then relaxed each glass's atoms and volume at 0 K. Springs kept the hot anions from pairing. So fast a quench leaves more disorder than a real glass has, and the composition may really crystallise or unmix.", "cell": "Number 2 of 6. One cell's values scatter about the glass's.", "atoms_in_the_cell": {"Hf": 32, "La": 3, "N": 27, "O": 36, "Zr": 4}, "structure": {"method": "A learned potential's quench, last relaxed in r²SCAN+rVV10 by our DFT code.", "cubic_cell_side_angstrom": 10.984, "positions_angstrom": {"Hf": [[7.72, 6.6, 4.23], [6.16, 3.21, 5.64], [9.45, 6.77, 1.57], [9.9, 8.99, 3.73], [6.85, 9.24, 1.62], [9.17, 10.14, 9.86], [3.44, 9.3, 1.6], [0.36, 7.89, 9.18], [8.3, 6.96, 9.59], [5.33, 6.34, 6.67], [7.35, 3.75, 2.5], [5.35, 9.01, 9.19], [8.58, 4.75, 7.63], [3.49, 6.27, 9.34], [7.94, 0.54, 4.48], [4.39, 6.05, 3.48], [0.48, 6.81, 4.78], [5.12, 9.1, 4.77], [7.33, 3.12, 10.41], [4.53, 0.6, 10.68], [10.64, 9.91, 6.66], [5.11, 0.9, 3.32], [2.55, 8.32, 6.64], [7.17, 1.21, 7.97], [0.72, 4.95, 7.59], [3.93, 3.41, 0.88], [2.82, 3.5, 4.57], [10.17, 1.93, 7.44], [7.66, 8.8, 7.01], [6.03, 5.83, 0.43], [1.88, 1.13, 1.64], [8.96, 0.97, 1.52]], "La": [[10.47, 3.29, 4.22], [10.72, 3.18, 10.72], [1.67, 5.91, 1.33]], "N": [[5.22, 9.68, 0.22], [1.32, 9.4, 7.86], [4.13, 1.47, 1.58], [10.98, 7.47, 2.71], [8.18, 8.12, 2.98], [5.07, 9.48, 2.83], [2.25, 10.49, 2.86], [8.54, 2.99, 0.99], [5.99, 3.77, 0.89], [0.67, 8.98, 5.1], [10.08, 5.85, 8.66], [6.24, 10.21, 7.6], [6.55, 7.76, 5.52], [8.38, 2.91, 8.49], [10.19, 3.9, 6.57], [1.28, 6.66, 6.74], [0.05, 0.8, 5.91], [2.52, 10.92, 0.08], [5.38, 2.2, 7.26], [6.01, 10.91, 5.03], [0.55, 1.85, 8.87], [4.19, 7.7, 7.81], [3.4, 9.94, 5.63], [6.23, 5.85, 2.76], [7.42, 5.16, 9.97], [6.17, 2.58, 3.75], [1.96, 7.26, 10.22]], "O": [[2.2, 3.73, 6.44], [8.82, 5.15, 3.1], [2.17, 4.6, 9.0], [1.87, 3.24, 0.95], [1.52, 2.15, 3.73], [9.55, 8.58, 7.98], [9.08, 1.04, 10.43], [7.86, 1.88, 6.02], [5.25, 7.14, 10.08], [7.46, 8.88, 9.36], [2.81, 1.27, 7.52], [3.92, 5.36, 0.18], [9.02, 0.13, 7.9], [10.91, 1.41, 1.4], [7.06, 0.26, 2.5], [9.85, 7.77, 10.7], [8.78, 9.75, 5.5], [3.34, 7.36, 2.28], [0.11, 9.9, 9.97], [4.63, 4.94, 8.0], [7.3, 6.8, 7.75], [3.99, 10.57, 8.87], [3.51, 4.4, 2.78], [3.88, 2.53, 9.98], [9.55, 6.96, 5.15], [3.73, 1.61, 4.82], [3.96, 7.21, 5.15], [8.7, 2.19, 3.39], [8.5, 10.01, 0.79], [4.62, 4.68, 5.21], [9.59, 10.84, 3.23], [10.53, 5.28, 0.88], [6.36, 1.31, 9.86], [1.28, 5.02, 4.12], [7.47, 7.33, 0.62], [7.24, 4.9, 5.94]], "Zr": [[4.48, 0.32, 6.82], [1.87, 0.15, 4.74], [1.74, 0.11, 9.12], [3.46, 3.13, 8.08]]}}, "density": {"method": "The volume that VASP's r²SCAN+rVV10 gave after the learned potential's quench.", "known_error": "It was 4% from the measured density (root mean square) in 45 oxide glasses and dense films.", "g_per_cm3": 9.33}, "thermal_conductivity": {"method": "Calculated by the harmonic theory of Allen and Feldman, in r²SCAN+rVV10 without spin, by our plane-wave PAW DFT code. That relaxed the cell's atoms again at its volume, to 0.003 eV/Å, and found its force constants by perturbation theory, at 500 eV and Γ. They were interpolated to 4×4×4 wavevectors, with the long-ranged forces of the Born charges. A mode's diffusivity sums its couplings to the others by the heat flux, and we gave that sum's delta function a Gaussian's standard deviation of 1.1 meV, which is four spacings of the lower half of the modes. The modes have Bose–Einstein statistics, and the structure is frozen at every temperature. Anharmonicity, the long free paths of sound waves, any electrons' heat and a film's interfaces are left out.", "known_error": "It usually reads low, and it failed its check on films. For about 55 bulk oxide glasses at room temperature, it gave a median 0.8 of the measured value, and 0.65 to 1.1 for eight in ten. About a quarter of those were measured as diffusivities, which we multiplied by our own heat capacities. For 19 oxide and nitride films the median was 0.8 too, but that range was 0.5 to 1.6, and it predicted the changes between one laboratory's films no better than assuming none. In–Zn and In–Ga–Zn oxides read 0.45 to 0.75, and no oxide of Hf or Zr could be checked. Other temperatures are nearly unchecked, and the cold values can be much lower still, as Si₃N₄'s was at 100 K.", "at_300_k_w_per_m_k": 0.798, "along_x_y_and_z_at_300_k_w_per_m_k": [0.778, 0.837, 0.781], "by_temperature_w_per_m_k": {"100 K": 0.414, "150 K": 0.556, "200 K": 0.663, "250 K": 0.742, "300 K": 0.798, "400 K": 0.869, "500 K": 0.908, "600 K": 0.932}}, "dielectric_response": {"method": "Perturbation theory in r²SCAN+rVV10 by our DFT code, on a shifted 2×2×2 mesh, with the ions' part from the harmonic modes at Γ. One soft mode can dominate that part in a cell.", "known_error": "These weren't themselves checked against measurements. In 356 oxide cells both constants were a median 2% above those of a method in VASP, whose static constant erred by about 25% against measured oxides. That one was 1.6 to 1.8 times too high for five of nine films with much La or Zr, and only 0.4 to 0.6 of the four highest measured constants, those of Nb₂O₅, SrTa₂O₆, LaLuO₃ and a bismuth borate.", "electronic_dielectric_constant": 5.89, "static_dielectric_constant": 24.1, "mean_born_charges_e": {"Hf": 4.84, "La": 4.47, "N": -3.35, "O": -2.73, "Zr": 5.17}}, "run_times": ["r²SCAN+rVV10 relaxation, perturbation theory with a field and Allen–Feldman sums in our DFT code (102 atoms): 867 s on 16 vCPUs (AMD EPYC)."]}